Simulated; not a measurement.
{"formula": "TlDyTe2", "space_group": "R-3m", "property": "Seebeck coefficient against doping and temperature", "of": {"carriers": "electrons"}, "method": {"name": "Boltzmann equation at a constant relaxation time, on HSE06's bands without spin–orbit coupling, as our own script fitted them to its levels and r²SCAN's", "program": "Our DFT code and BoltzTraP2 26.3.1", "known_error": "In our tests on 16 doped crystals with gaps under 1 eV in r²SCAN, it missed 66 measured coefficients by 20 μV/K in the median, and nine in ten by under 70. Those tests were with spin–orbit coupling. Our checks add no k-points between the lines that a note describes, so a value can occasionally be off by several times what they show, above all where many bands cross near an edge, as in a supercell."}, "notes": ["Each mass is that of one parabolic band with as many electrons and the same conductivity or Seebeck coefficient. Those are of the electrons alone, and count the undoped crystal's own among them.", "While one sign of carrier conducts, the coefficient depends on how the relaxation time changes with energy, and not on its length. The second set of values has scattering in proportion to the density of states, which in doped crystals missed measurements by more, nearly always falling short, and sometimes had the wrong sign.", "The highest power factor is sought among the dopings of 10¹⁷ to 10²¹ per cm³ that give the coefficient the carriers' own sign, and leave the Fermi level within 0.5 eV of the gap.", "Doping only moves the Fermi level in the static crystal's bands, which is crude at 10²¹ per cm³. Phonon drag and polarons are left out, and whether the crystal can be so doped or so heated isn't calculated.", "The remaining notes are on the crystal's structure and ground state.", "Dy is calculated as trivalent, with its 4f electrons held in the core, so their moment and levels are left out. Its PAW file is pslibrary's, regenerated with an added f projector that was set by agreement with VASP.", "Without spin–orbit coupling, a narrow gap in r²SCAN+rVV10 of a compound of Sb, Te, Hg or Tl can be too wide as well as too narrow.", "With spin–orbit coupling a gap in r²SCAN+rVV10 is usually too narrow, so it needn't be nearer the real one than the gap without.", "The ground state's values with spin–orbit coupling are our DFT code's without it, plus the changes that VASP finds in r²SCAN, since our DFT code can't add it with our PAW files that hold 4f electrons in the core."], "caution": "Some of these results are doubtful; see the notes after them.", "values": {"net_doping_per_cm3": [1e+18, 1e+19, 1e+20, 1e+21], "seebeck_coefficient_microvolt_per_K": {"300 K": [-602, -404, -210, -55], "600 K": [-676, -478, -281, -98], "900 K": [-616, -517, -320, -129]}, "seebeck_coefficient_with_scattering_by_density_of_states_microvolt_per_K": {"300 K": [-571, -373, -180, -48], "600 K": [-647, -453, -257, -85], "900 K": [239, -465, -298, -112]}, "seebeck_coefficient_by_axis_microvolt_per_K": {"a": {"300 K": [-603, -405, -212, -56], "600 K": [-678, -480, -283, -99], "900 K": [-659, -518, -321, -130]}, "c": {"300 K": [-579, -380, -183, -17], "600 K": [-632, -435, -236, -45], "900 K": [52, -456, -273, -91]}}, "conductivity_over_relaxation_time_1e18_per_ohm_m_s": {"300 K": [0.055, 0.55, 5.5, 50], "600 K": [0.052, 0.52, 5.2, 48], "900 K": [0.054, 0.49, 4.9, 45]}, "conductivity_over_relaxation_time_by_axis_1e18_per_ohm_m_s": {"a": {"300 K": [0.079, 0.78, 7.8, 72], "600 K": [0.075, 0.75, 7.5, 70], "900 K": [0.077, 0.71, 7.1, 67]}, "c": {"300 K": [0.0084, 0.084, 0.8, 3.9], "600 K": [0.0061, 0.061, 0.58, 3.4], "900 K": [0.0098, 0.047, 0.44, 2.9]}}, "undoped_seebeck_coefficient_microvolt_per_K": {"600 K": 273, "900 K": 164}, "undoped_seebeck_coefficient_with_scattering_by_density_of_states_microvolt_per_K": {"600 K": 768, "900 K": 507}, "undoped_seebeck_coefficient_by_axis_microvolt_per_K": {"a": {"600 K": 12, "900 K": -27}, "c": {"600 K": 779, "900 K": 546}}, "undoped_conductivity_over_relaxation_time_1e18_per_ohm_m_s": {"600 K": 0.00082, "900 K": 0.03}, "undoped_conductivity_over_relaxation_time_by_axis_1e18_per_ohm_m_s": {"a": {"600 K": 0.00081, "900 K": 0.03}, "c": {"600 K": 0.00084, "900 K": 0.03}}, "undoped_carriers_of_each_sign_per_cm3": {"600 K": 4500000000000000.0, "900 K": 1.8e+17}, "fermi_level_above_the_conduction_band_bottom_eV": {"300 K": [-0.12, -0.06, 0.01, 0.15], "600 K": [-0.29, -0.17, -0.05, 0.14], "900 K": [-0.48, -0.3, -0.11, 0.12]}, "conductivity_mass_in_electron_masses": {"300 K": [0.51, 0.51, 0.52, 0.57], "600 K": [0.54, 0.54, 0.55, 0.59], "900 K": [0.57, 0.57, 0.58, 0.62]}, "seebeck_mass_in_electron_masses": {"300 K": [2.3, 2.3, 2.3, 1.8], "600 K": [2.1, 2.1, 2.0, 1.7], "900 K": [1.9, 1.9, 1.8, 1.6]}, "highest_power_factor_over_relaxation_time_1e10_W_per_m_K2_s": {"300 K": 27, "600 K": 56, "900 K": 81}, "doping_at_that_power_factor_per_cm3": {"300 K": 2e+20, "600 K": 4e+20, "900 K": 6e+20}, "seebeck_coefficient_at_that_power_factor_microvolt_per_K": {"300 K": -151, "600 K": -164, "900 K": -172}, "gap_of_these_bands_eV": 0.95}, "structure": {"cell": {"a": 4.399, "c": 24.271}, "sites": [["Tl", "3a", 0, 0, 0], ["Dy", "3b", 0, 0, 0.5], ["Te", "6c", 0, 0, 0.2384]], "relaxed_in": "r²SCAN+rVV10", "starting_structure": "a calculated one from the Materials Project"}, "ground_state": {"method": "r²SCAN+rVV10", "program": "our DFT code", "energy_above_hull_meV_per_atom": 0, "magnetic_order_without_4f_moments": "none"}, "notes_on_the_results": {"notes": ["The bands are r²SCAN's, corrected by a fit to HSE06's own levels at 58 k-points. Near the edges the fit misses a point that is left out of it by about 2 meV, on average.", "The bands have a gap of 0.95 eV, against a gap of 0.76 eV in r²SCAN. The 4f electrons of Dy are held in the core. That leaves out their moments, which would scatter the carriers, and their levels, which may lie in the gap and trap them.", "Within 0.3 eV of their bottom, the conduction bands have minima at the zone-boundary point k = (0, 0.5, 1) (3 valleys). Here k is in the reciprocal axes of the conventional cell. Valleys with a barrier of under 15 meV between them count as one. Where two bands cross, the interpolation can make the crossing look like a valley.", "These bands leave out spin–orbit coupling, which our DFT code can't give with the PAW files that we made to hold 4f in the core. It would change the coefficient wherever it splits or moves a band's edge. In VASP's r²SCAN, the bands have a gap of 0.65 eV with it, and a gap of 0.78 eV without.", "The sums count the calculated bands' states within 1.2 eV of the band edges, with BoltzTraP2's limit on the Fermi function's argument (fd._FD_XMAX) set to 60. For the second set, our script finds the mean squared velocity at each energy in bins of 0.005 meV, on up to eight randomly shifted k-meshes.", "BoltzTraP2 interpolated the bands from 1,278 k-points that symmetry leaves distinct, and misses further points near the edges by about 1 meV. The crystal's lattice planes lie up to 8.1 Å apart, so each k-point near a band edge was put on a line of 16 across the zone, at right angles to those planes. As a check, the sums were repeated with lines of half as many, and with a Fourier series that is smoother from one line to the next, each time with other random shifts. That changes the given tables of Seebeck coefficients and conductivities by 3% or less, with a coefficient's size taken as at least 86 μV/K and at most 500.", "The undoped crystal's own electrons and holes change the coefficient by 10 μV/K or more up to 10¹⁸ per cm³ at 900 K, and the second set's often at heavier doping and lower temperature too. Those values hang on the gap, and on giving electrons and holes the same relaxation time.", "The undoped values hang on the gap, and the coefficient above all on the assumption that electrons and holes have the same relaxation time. At 600 K they hold only for a perfect crystal, since a real one's defects can outnumber so few carriers. At 300 K so few carriers cross the gap that they aren't given.", "The values without an axis are for grains of all orientations side by side. It can conduct under 5% as well along c as it does at best, so the coefficient there is of little use, and a few carriers of the other sign can set it.", "The remaining notes are on the crystal's structure and ground state.", "The ground state's band edges weren't searched for again with spin–orbit coupling, so its gap with that may be too wide."]}, "run_times": {"this_property": ["Our DFT code, r²SCAN single point, 2 runs (4 atoms): 6 s (81 k-points) and 15 s (338 k-points) on 4 vCPUs (Intel Xeon).", "Our DFT code, r²SCAN single point with band energies, 6 runs (4 atoms, 196 k-points): from 6 s (bands at 10 k-points) to 23 s (bands at 99 k-points) on 4 vCPUs (Intel Xeon), summing to 75 s.", "Gaussian-process model of a hybrid's correction to the bands, 3 runs: 1 to 2 s each on 4 vCPUs (AMD EPYC), summing to 5 s.", "Our DFT code, HSE06 single point with band energies, 2 runs (4 atoms, 50 k-points, light settings): 52 s (bands at 20 k-points) and 94 s (bands at 28 k-points) on 16 vCPUs (AMD EPYC).", "Our DFT code, r²SCAN single point with band energies, 4 runs (4 atoms, 196 k-points): from 12 s (bands at 222 k-points) to 13 s (bands at 221 k-points) on 16 vCPUs (Intel Xeon), summing to 51 s.", "BoltzTraP2, band interpolation and Boltzmann transport, 3 runs (4 atoms, 6 bands): from 11 s (650 irreducible k-points) to 16 s (1,278 irreducible k-points) on 4 vCPUs (AMD EPYC), summing to 42 s.", "BoltzTraP2, band interpolation and search for valleys (4 atoms, 6 bands, 399 irreducible k-points): 3 s on 4 vCPUs (AMD EPYC).", "Together these used 62 vCPU-minutes."]}}